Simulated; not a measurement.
{"formula": "Rb2KAgF6", "space_group": "I4/m", "property": "effective masses", "method": {"name": "r²SCAN without spin–orbit coupling or phonons, as the bare bands' conductivity masses, averaged over each edge's carriers at 300 K", "program": "The DFT code and BoltzTraP2 26.3.1"}, "notes": ["A carrier's mass is the harmonic mean over directions.", "The distance to the next band is the least at one k-point, among the states within 0.1 eV of the edge.", "The masses are averaged over magnetic domains.", "The moments are held in their order, which a real crystal may have lost at 300 K. Another order, even of nearly the same energy, can halve or double a heavy mass.", "Values are capped at 50 mₑ. A heavier mass is only rough, and the interpolation's noise can make it far too light.", "The remaining notes are on the crystal's structure and ground state.", "r²SCAN can choose the wrong magnetic order, or give one to a crystal that really has none."], "caution": "Some of these results are doubtful; see the notes after them.", "structure": {"cell": {"a": 6.327, "c": 9.206}, "sites": [["Rb", "4d", 0, 0.5, 0.25], ["K", "2a", 0, 0, 0], ["Ag", "2b", 0, 0, 0.5], ["F", "4e", 0, 0, 0.274], ["F", "8h", 0.2171, 0.3347, 0]], "relaxed_in": "r²SCAN", "starting_structure": "a calculated one, made by putting other elements into a structure from the Materials Project or the Crystallography Open Database and relaxing it with the learned potential PET-OMat"}, "values": {"electron_mass_mₑ": "over 50", "electron_masses_by_direction_mₑ": {"in the ab plane": "over 50", "along c": "over 50"}, "electron_density_of_states_mass_mₑ": 21, "effective_density_of_conduction_states_at_300_K_per_cm3": 2.3e+21, "distance_to_the_next_conduction_band_of_its_spin_eV": 0.03, "hole_mass_mₑ": "over 50", "hole_masses_by_direction_mₑ": {"in the ab plane": "over 50", "along c": "over 50"}, "hole_density_of_states_mass_mₑ": 32, "effective_density_of_valence_states_at_300_K_per_cm3": 4.6e+21, "distance_to_the_next_valence_band_of_its_spin_eV": 0.04}, "ground_state": {"method": "r²SCAN", "program": "dft", "energy_above_hull_meV_per_atom": 0, "magnetic_order": "antiferromagnetic"}, "notes_on_the_results": {"notes": ["Electrons: 150 mₑ in the ab plane and 72 along c, with a harmonic mean of 110. Their density-of-states mass, with all bands and valleys, is 20.6 mₑ. At the edge's own wavevector, the next band of its spin lies 0.08 eV higher. Among the states within 0.1 eV of the edge, that vertical distance falls to about 0.03 eV.", "Holes: 520 mₑ in the ab plane and 290 along c, with a harmonic mean of 410. Their density-of-states mass, with all bands and valleys, is 32.4 mₑ. At the edge's own wavevector, the next band of its spin lies 0.04 eV lower. Among the states within 0.1 eV of the edge, that vertical distance is no smaller.", "The gap of these bands, 1.52 eV, is well under HSE06's, 3.07, so their edges may be other states than the real ones, or have other shapes.", "The magnetic cell is twice as large as the crystal's primitive cell. That folds the bands, so the next band can be the same one, brought from another wavevector.", "The remaining notes are on the crystal's structure and ground state.", "Without a U, the gap in r²SCAN of a compound with moments on an open d shell can be several times too narrow."], "on_the_method": {"known_error": "We have no test on magnets or on bands as narrow as its electrons' and holes', whose masses depend strongly on the functional, and whose real carriers often hop as small polarons."}}, "run_times": {"this_property": ["r²SCAN single point with band energies, 4 runs (20 atoms, 108 k-points, spin-polarised): from 22 s (bands at 40 k-points) to 1.7 min (bands at 320 k-points) on 16 vCPUs, summing to 4.4 min.", "BoltzTraP2, band interpolation and Boltzmann transport (20 atoms, 8 bands, 85 irreducible k-points): 3 s on 4 vCPUs (AMD EPYC).", "Together these used 71 vCPU-minutes."]}}